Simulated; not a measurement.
{"formula": "Tl2Pb(SeO4)2", "space_group": "R-3m", "property": "electronic permittivity and Born charges", "method": {"name": "HSE06 perturbation theory, with the ions held, on the structure from r²SCAN+rVV10", "program": "dft", "known_error": "In our tests of HSE06 on 19 crystals without moments, the electronic permittivity was typically 2% from the measured one, and at worst 35% too low."}, "notes": ["The indices and the reflectance, at normal incidence, hold well below the gap and above the vibrations, and the polarisability is by Clausius and Mossotti's relation. A single permittivity is a mean over directions, and the single index and the reflectance follow from the mean electronic permittivity. The principal indices are listed lowest first, and the birefringence is their spread.", "Tensors have x along a and y in the plane of a and b, and a Born tensor is that of the atom at its site's listed position, with a row for each direction of the field. An element's sites are numbered in the structure's order.", "The values leave out spin–orbit coupling.", "The remaining notes are on the crystal's structure and ground state.", "The gap in r²SCAN+rVV10 is typically 20 to 30% too narrow, by our tests.", "With spin–orbit coupling a gap in r²SCAN+rVV10 is usually too narrow, so it needn't be nearer the real one than the gap without."], "caution": "Some of these results are doubtful; see the notes after them.", "structure": {"cell": {"a": 5.724, "c": 21.971}, "sites": [["Tl", "6c", 0, 0, 0.2002], ["Pb", "3a", 0, 0, 0], ["Se", "6c", 0, 0, 0.3965], ["O", "6c", 0, 0, 0.3218], ["O", "18h", 0.157, 0.843, 0.5779]], "relaxed_in": "r²SCAN+rVV10", "starting_structure": "a calculated one from the Materials Cloud three-dimensional crystals database, as copied in the data set Massive Atomic Diversity"}, "values": {"electronic_permittivity": 3.83, "refractive_index": 1.96, "principal_refractive_indices": [1.956, 1.956, 1.958], "birefringence": 0.002, "reflectance_below_the_gap": 0.105, "electronic_polarisability_Å3_per_formula_unit": 24.1, "electronic_permittivity_tensor": [[3.83, 0, 0], [0, 3.83, 0], [0, 0, 3.83]], "born_charges_e": [{"site": "Tl", "mean": 1.98, "tensor": [[1.83, 0, 0], [0, 1.83, 0], [0, 0, 2.29]]}, {"site": "Pb", "mean": 3.32, "tensor": [[3.27, 0, 0], [0, 3.27, 0], [0, 0, 3.42]]}, {"site": "Se", "mean": 3.6, "tensor": [[4.03, 0, 0], [0, 4.03, 0], [0, 0, 2.75]]}, {"site": "O1", "mean": -1.64, "tensor": [[-1.35, 0, 0], [0, -1.35, 0], [0, 0, -2.23]]}, {"site": "O2", "mean": -1.87, "tensor": [[-2.31, 0.44, -0.01], [0.44, -1.8, 0], [0.13, -0.08, -1.51]]}]}, "ground_state": {"method": "r²SCAN+rVV10", "program": "dft", "energy_above_hull_meV_per_atom": 0, "magnetic_order": "none"}, "notes_on_the_results": {"notes": ["The structure's stability wasn't tested in HSE06. In r²SCAN+rVV10 a vibration at Γ is imaginary, at 26i cm⁻¹."]}, "run_times": {"this_property": ["HSE06 single point (13 atoms, 16 k-points): 10 s on 16 vCPUs (AMD EPYC).", "HSE06 DFPT permittivity and Born charges with their ground state (13 atoms, 16 k-points, further k-points of its own for the field's response): 52 s on 16 vCPUs (AMD EPYC).", "Together these used 17 vCPU-minutes."]}}